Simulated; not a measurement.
{"formula": "CaIrTeO6", "space_group": "P-31c", "property": "lattice thermal conductivity", "of": {"temperature_K": 600}, "method": {"name": "the phonons' Boltzmann equation with three-phonon, four-phonon and isotope scattering but none by spins, and wave-like tunnelling between branches, on forces from r²SCAN", "program": "The DFT code, phono3py 4.13 and FourPhonon 1.3, with our own scripts for the force constants", "known_error": "Our test against measurement left out runs that failed such a check."}, "notes": ["The crystal is taken as perfectly ordered, and any mixing of its elements on one kind of site, as in a solid solution, would usually lower the conductivity, and greatly if their masses differ widely.", "Wavevectors q are in the reciprocal axes of the conventional cell.", "The values leave out spin–orbit coupling.", "The remaining notes are on the crystal's structure and ground state.", "The magnetic orders were compared without spin–orbit coupling, which is strong on Ir, and can change which is lowest.", "r²SCAN can choose the wrong magnetic order, or give one to a crystal that really has none."], "caution": "Some of these results are doubtful; see the notes after them.", "structure": {"cell": {"a": 5.228, "c": 9.957}, "sites": [["Ca", "2b", 0, 0, 0], ["Ir", "2c", "1/3", "2/3", 0.25], ["Te", "2d", "2/3", "1/3", 0.25], ["O", "12i", 0.0069, 0.3674, 0.6434]], "relaxed_in": "r²SCAN", "starting_structure": "a calculated one from the Alexandria database"}, "values": {"conductivity_W_per_m_K": null}, "ground_state": {"method": "r²SCAN", "program": "dft", "energy_above_hull_meV_per_atom": 33, "magnetic_order": "antiferromagnetic", "kind_of_order_is_decided_in_this_method": false}, "notes_on_the_results": {"notes": ["The conductivity isn't settled, since the fitted force constants miss the cubic forces by 37.2%, where the limit is 25%. That is a failure of the fit, which in a magnet or a metal can come of the electrons changing their state as the atoms move.", "Its phonons' widths are on average 33.9% of their frequencies, counting none as over 100%, where we trust this perturbation theory only up to 8%. The solution itself came to 0.94 W/(m K), as a mean over directions. That and the figures below may be far off, and count as no values. In our tests, crystals that were too anharmonic mostly came out at 0.4 to 0.9 times their measured conductivities, but CuI at 4 times. The force constants were fitted to the forces in 78 randomly displaced supercells, with Born charges found by perturbation theory with PBEsol+U, on the crystal as relaxed in that, with a U of 2.5 eV on Ir.", "By direction, the solution came to 1.03 W/(m K) in the plane of a and b, and 0.75 along c.", "The forces are those of the antiferromagnetic state that was calculated, at 0 K. Its spins then have less symmetry than the crystal, so the fit averages the force constants over their domains, and misses the harmonic forces by 7.2%. Heat that the spins carry is left out, and so is their scattering of phonons. That scattering would lower the lattice's part, above all where the spins are disordered. In our test at 300 K, MnF₂, MnO and MnTe, and NiO and Fe₂O₃ with a U, came out at 0.7 to 1.4 times their measured conductivities, but Cr₂O₃ at 3.4 times.", "The heat capacity is 2.93 MJ/(m³ K). In displacements as large as classical thermal motion's, the cubic forces are 24% of the harmonic ones. The strongest bonds set that figure, which says little of a loosely held atom. Over all the modes, most of which carry little heat, the phonons' widths are on average 33.9% of their frequencies. Four-phonon collisions make 2% of the scattering of those that carry the heat.", "Half of the heat is carried by phonons below 54 cm⁻¹, and nine tenths below 320, in a spectrum that reaches 688 and whose widest gap runs from 453 to 507. Half is carried by free paths of over 2.0 nm, in modes that hold 0.63% of the heat capacity. Half is carried by phonons that are faster than 2.6 km/s, and half by those that live longer than 0.65 ps. These medians follow whichever modes still carry the heat, so more scattering can raise them.", "By frequency, in steps of 100 cm⁻¹ from zero, the shares of the heat are 73, 10, 5, 4, 2 and 2%, with 5% above 600. By branch, counted from the lowest at each wavevector, the first 6 carry 9, 23, 25, 7, 6 and 4%, and the other 48 together 26%.", "These are the 8 modes with the largest shares of the heat on this mesh of 405 wavevectors, each with its number of equivalent wavevectors, its frequency, speed and lifetime, and their joint share: branch 3 at q = (0, 0, 1/5), ×2, 27 cm⁻¹, 3.9 km/s, 14 ps, 10.9%; branch 2 at q = (1/9, 0, 1/5), ×12, 27 cm⁻¹, 2.7 km/s, 2.7 ps, 5.7%; branch 2 at q = (1/9, 0, 0), ×6, 24 cm⁻¹, 2.9 km/s, 3.2 ps, 4.8%; branch 3 at q = (1/9, 0, 1/5), ×12, 54 cm⁻¹, 5.0 km/s, 0.51 ps, 3.6%; branch 2 at q = (0, 0, 1/5), ×2, 19 cm⁻¹, 2.8 km/s, 8.5 ps, 3.3%; branch 1 at q = (0, 0, 1/5), ×2, 19 cm⁻¹, 2.8 km/s, 8.5 ps, 3.3%; branch 3 at q = (1/9, 0, 0), ×6, 47 cm⁻¹, 5.7 km/s, 0.48 ps, 2.8%; branch 3 at q = (0, 0, 2/5), ×2, 51 cm⁻¹, 3.4 km/s, 5.2 ps, 2.4%. The modes nearest Γ also stand for the longer waves that the mesh misses, so their shares, and those of the lowest frequencies, depend on the mesh.", "It would be 1% higher without four-phonon scattering, the same with one isotope of each element, and the same by relaxation times, which treat every collision as resisting the flow. Tunnelling between modes gives 70% of it, or 0.66 W/(m K), which is left out of the shares of the heat above. Our own correction for the longest sound waves, which phono3py's mesh samples poorly, gives 4% of the conductivity. In grains of 100 nm, whose walls scatter every phonon, it is 0.91 W/(m K), or 97% as much. That includes 0.66 W/(m K) of tunnelling, which was calculated again with the walls' scattering added to the modes' widths. Of the heat in those grains, tunnelling aside, half is carried below 61 cm⁻¹ and nine tenths below 332, and the lowest three branches carry 53%. With tunnelling, the conductivity within such a grain is 1.03 W/(m K) along a, 1.03 along b and 0.69 along c. Tunnelling isn't calculated again for the mean values without four-phonon scattering and with one isotope of each element, but is held at 0.66 W/(m K).", "By the fitted force constants, the lowest optical mode at Γ is 64 cm⁻¹, moving the atoms mostly perpendicular to c, with 49% of its kinetic energy on Ir, 30% on Te and 21% on O; and the lowest mode of the waves that double the cell, at A, is 45 cm⁻¹, moving the atoms mostly perpendicular to c, with 45% of its kinetic energy on Ir, 29% on Te and 21% on O. A mode can be low because its atoms are heavy, so these shares needn't show which atom is held most loosely.", "At 600 K its phonons are strongly damped. Heat then also shifts their frequencies, which is left out, and can change the value by a third or more.", "A separate calculation of its harmonic spectrum, by frozen waves, found no imaginary mode at its own wavevectors.", "The remaining notes are on the crystal's structure and ground state.", "The magnetic order is undecided, since the lowest states are too close to rank with confidence.", "The gap depends on the order: in r²SCAN and on the same k-points, another state, with a net moment of 1.0 μB per formula unit, has a gap that is 0.12 eV narrower.", "A distortion to a lower symmetry strains the crystal by up to 1.3% and shifts atoms by up to 0.05 Å, which is averaged out in the structure that is given.", "Without a U, the gap in r²SCAN of a compound with moments on an open d shell can be several times too narrow."]}, "run_times": {"this_property": ["Drawing of randomly displaced supercells: 2 s on 4 vCPUs (AMD EPYC).", "r²SCAN single point, 82 runs (spin-polarised): from 48 s (54 atoms, 3×3×3 k-mesh) to 7.1 min (90 atoms, 30 k-points) on 16 vCPUs (AMD EPYC), summing to 3.2 h.", "PBEsol+U single point, 4 runs (18 atoms, spin-polarised): from 12 s (24 k-points, light settings) to 22 s (42 k-points) on 4 vCPUs (AMD EPYC), summing to 66 s.", "PBEsol+U single point (18 atoms, 192 k-points, spin-polarised): 23 s on 16 vCPUs (AMD EPYC).", "PBEsol+U search for the lowest filling of the orbitals, 2 runs (18 atoms, 12 k-points, spin-polarised, light settings): 9 to 34 s each on 4 vCPUs (AMD EPYC).", "PBEsol+U relaxation, 2 runs (18 atoms, spin-polarised): 27 s (180 k-points, 2 steps) and 39 s (108 k-points, 9 steps) on 16 vCPUs (AMD EPYC).", "PBEsol+U single point with band energies, 2 runs (18 atoms, 180 k-points, spin-polarised): 23 s (bands at 43 k-points) and 37 s (bands at 146 k-points) on 16 vCPUs (AMD EPYC).", "PBEsol+U DFPT permittivity and Born charges with their ground state (18 atoms, 180 k-points, further k-points of its own for the field's response, spin-polarised): 4.3 min on 16 vCPUs (AMD EPYC).", "phono3py and FourPhonon, phonon Boltzmann transport with three-phonon scattering and randomly sampled four-phonon processes, after a fit of force constants to given forces (18 atoms, 405 three-phonon q-points): 7.3 min on 16 vCPUs (AMD EPYC).", "Together these used 55 vCPU-hours."]}}